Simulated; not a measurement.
{"formula": "Cd4SeS3", "space_group": "R3m", "property": "point defect", "of": {"defect": "interstitial Se"}, "method": {"name": "HSE06 supercell at one k-point, with the atoms held where r²SCAN+rVV10 left them after a search in PBEsol, and corrected for its size", "program": "VASP 6.6.1, with our DFT code for the band gap and the permittivities, and pydefect 0.10.1 for the correction", "known_error": "This sort of defect wasn't checked systematically, but donors' levels deeper than 0.1 eV were 0.3 eV from measured ones on average, and anion vacancies' 0.5 eV."}, "notes": ["Charges from +2 to −2 were calculated, in a supercell of 56 atoms whose images lie 11.1 Å apart. There, at one mean-value k-point, away from Γ, VASP relaxed 22 defect structures with PBEsol, and then, with r²SCAN+rVV10, the best at each charge that the defect held. A relaxation stops, often at its first step in the second functional, once it is predicted to gain under 4 meV more in the first or 8 meV in the second, and that gain is counted. One that runs out of steps may have up to 50 meV left. The size correction (after Kumagai and Oba) uses a static permittivity of 9.2.", "Only its likeliest places were calculated, so a lower one may have been missed. Only the nearest neighbours are listed, so longer bonds may be left out.", "The remaining notes are on the crystal's structure and ground state.", "The gap in r²SCAN+rVV10 is typically 20 to 30% too narrow, by our tests."], "caution": "Some of these results are doubtful; see the notes after them.", "values": {"host_band_gap_eV": 1.71, "stable_charges": [2, 0], "further_charges_may_be_stable": true, "transition_levels": [{"charges": "+2/0", "above_valence_band_eV": 0.23, "below_conduction_band_eV": 1.49}]}, "structure": {"cell": {"a": 4.179, "c": 40.993}, "sites": [["Cd", "3a", 0, 0, 0], ["Cd", "3a", 0, 0, 0.2447], ["Cd", "3a", 0, 0, 0.4964], ["Cd", "3a", 0, 0, 0.7481], ["Se", "3a", 0, 0, 0.3091], ["S", "3a", 0, 0, 0.0617], ["S", "3a", 0, 0, 0.5582], ["S", "3a", 0, 0, 0.8099]], "relaxed_in": "r²SCAN+rVV10", "starting_structure": "a calculated one from the Alexandria database"}, "ground_state": {"method": "r²SCAN+rVV10", "program": "our DFT code", "energy_above_hull_meV_per_atom": 7, "magnetic_order": "none"}, "notes_on_the_results": {"notes": ["VASP then ran HSE06 on three of the defect's structures and on the perfect cell, with the atoms held. Those are the states that were stable in r²SCAN or might become so, and the hybrid hasn't tested any other charge. The valence-band top is the perfect cell's highest level, moved by r²SCAN's step from its k-point to the true top, and the gap of 1.7 eV is HSE06's by our DFT code.", "As the Fermi level rises through the gap, the defect's charge goes from +2 to 0. (+2/0) lies 0.23 eV above the valence-band top and 1.49 eV below the conduction-band bottom. It takes more than one electron at once, but there the charge +1 lies 0.05 eV higher, so near that a negative U isn't shown. No negative state was found to be stable in the gap.", "Counting from the valence-band top, the study from r²SCAN+rVV10's energies, in the same gap, has (+2/0) at 0.19 eV.", "At a charge of 0, it has 1 S at 2.27 Å and 2 Cd at 2.61 to 2.70 Å, and one S atom has moved 1.2 Å away from it. At a charge of +2, it has 3 Se at 2.50 to 2.62 Å and 3 Cd at 2.83 to 2.92 Å.", "That near the valence-band top, and at so high a charge, (+2/0) may not lie in the gap at all, given the error of the correction for the cell's size.", "The remaining notes are on the crystal's structure and ground state.", "Another structure of this formula, one from Alexandria in space group Pmn2_1, lies 5 meV per atom below the crystal."]}, "run_times": {"this_property": ["Our DFT code, r²SCAN single point, 2 runs (8 atoms): 6 s (64 k-points) and 13 s (196 k-points) on 4 vCPUs (AMD EPYC).", "Our DFT code, r²SCAN single point with band energies, 3 runs (8 atoms): from 8 s (64 k-points, bands at 7 k-points) to 15 s (64 k-points, bands at 41 k-points) on 4 vCPUs (AMD EPYC), summing to 33 s.", "Our DFT code, HSE06 single point (8 atoms, 100 k-points): 40 s on 16 vCPUs (AMD EPYC).", "Our DFT code, r²SCAN DFPT Γ-point phonons, permittivity and Born charges with their ground state (8 atoms, 128 k-points, 432-point k-mesh for the density and further k-points of its own for the field's response): 83 s on 16 vCPUs (AMD EPYC).", "pydefect, finite-size charge corrections, 20 runs: 2 s each on 4 vCPUs, summing to 40 s.", "Its runs, timed or not, include those on the perfect crystal, and the semilocal search for the defect's structures."]}}